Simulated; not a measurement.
{"formula": "SrHfGe2O7", "space_group": "C2", "property": "dielectric response", "method": {"name": "r²SCAN perturbation theory, at 0 K", "program": "dft", "known_error": "In our tests against measurements, in r²SCAN, electronic permittivities under 5, in transition metals' compounds, were typically 10% off (4 crystals), and static ones under 20 were 4% off (85, mostly measured at room temperature)."}, "notes": ["The indices and the reflectance, at normal incidence, hold well below the gap and above the vibrations, and the polarisability is by Clausius and Mossotti's relation. A single permittivity is a mean over directions, and the single index and the reflectance follow from the mean electronic permittivity. The principal indices are listed lowest first, and the birefringence is their spread.", "Tensors have x along a and y in the plane of a and b, and a Born tensor is that of the atom at its site's listed position, with a row for each direction of the field. An element's sites are numbered in the structure's order.", "The listed frequencies are harmonic, at Γ and transverse, with each degenerate set given once. Stability away from Γ wasn't calculated.", "The static permittivity is for a cell that keeps its shape, so it leaves out any part from a piezoelectric strain.", "The values leave out spin–orbit coupling.", "The remaining notes are on the crystal's structure and ground state.", "The gap in r²SCAN is typically 20 to 30% too narrow, by our tests."], "values": {"static_permittivity": 12.1, "electronic_permittivity": 3.37, "ionic_permittivity": 8.77, "refractive_index": 1.84, "principal_refractive_indices": [1.815, 1.831, 1.86], "birefringence": 0.045, "reflectance_below_the_gap": 0.087, "electronic_polarisability_Å3_per_formula_unit": 16.0, "static_permittivity_tensor": [[14.1, 0, -3.1], [0, 9.01, 0], [-3.1, 0, 13.3]], "electronic_permittivity_tensor": [[3.42, 0, 0.07], [0, 3.35, 0], [0.07, 0, 3.33]], "born_charges_e": [{"site": "Sr", "mean": 2.51, "tensor": [[2.65, 0, 0.25], [0, 2.61, 0], [0.22, 0, 2.25]]}, {"site": "Hf", "mean": 5.25, "tensor": [[5.48, 0, 0.1], [0, 5.14, 0], [0.24, 0, 5.11]]}, {"site": "Ge", "mean": 3.58, "tensor": [[3.68, -0.3, 0.01], [-0.36, 3.4, -0.34], [-0.03, -0.15, 3.65]]}, {"site": "O1", "mean": -1.97, "tensor": [[-3.04, 0, 0.41], [0, -1.4, 0], [0.5, 0, -1.48]]}, {"site": "O2", "mean": -2.13, "tensor": [[-1.73, -0.27, -0.74], [-0.23, -2.09, -0.36], [-0.73, -0.46, -2.57]]}, {"site": "O3", "mean": -2.16, "tensor": [[-1.75, 0.59, -0.36], [0.71, -2.74, 1.11], [-0.46, 0.99, -1.99]]}, {"site": "O4", "mean": -2.18, "tensor": [[-2.76, -0.38, 0.71], [-0.33, -1.75, 0.59], [0.75, 0.62, -2.04]]}], "infrared_active_frequencies_cm-1": [59, 112, 125, 150, 155, 162, 185, 190, 224, 226, 270, 273, 302, 308, 319, 337, 340, 377, 404, 409, 462, 479, 525, 727, 746, 754, 768, 787, 858, 878], "permittivity_that_each_adds": [2.23, 0.04, 0.02, 0.01, 0.12, 0.29, 0.68, 0.57, 1.27, 0.14, 0.06, 0.95, 0.1, 0.02, 0.24, 0.13, 0.05, 0.11, 0.13, 0.08, 0.31, 0.29, 0.0, 0.34, 0.27, 0.28, 0.03, 0.0, 0.0, 0.0], "other_optical_frequencies_cm-1": [], "highest_polar_longitudinal_frequency_cm-1": 884}, "structure": {"cell": {"a": 7.2, "b": 8.835, "c": 4.846, "beta": 100.15}, "sites": [["Sr", "2a", 0, 0, 0], ["Hf", "2a", 0, 0.5949, 0], ["Ge", "4c", 0.2165, 0.2713, 0.4275], ["O", "2b", 0, 0.1935, 0.5], ["O", "4c", 0.1224, 0.7771, 0.2628], ["O", "4c", 0.1758, 0.439, 0.235], ["O", "4c", 0.2169, 0.6284, 0.7846]], "relaxed_in": "r²SCAN", "starting_structure": "a calculated one from the Open Quantum Materials Database"}, "ground_state": {"method": "r²SCAN", "program": "dft", "energy_above_hull_meV_per_atom": 10, "magnetic_order": "none"}, "notes_on_the_results": {"notes": ["Of the 8.77 that the ions add to the mean permittivity, 2.23 comes from the vibration at 59 cm⁻¹ (kinetic energy 75% Sr and 12% Hf), 1.27 from that at 224 cm⁻¹ (57% O and 33% Hf) and 0.95 from that at 273 cm⁻¹ (76% O and 23% Ge). The polar vibrations' mean frequency, weighted by what each adds and taken over inverse squares, is 107 cm⁻¹.", "The lowest optical vibration's kinetic energy is 75% Sr and 12% Hf, and the highest one's 97% O."]}, "run_times": {"this_property": ["r²SCAN DFPT Γ-point phonons, permittivity and Born charges with their ground state (11 atoms, 64 k-points, further k-points of its own for the field's response): 31 s on 16 vCPUs (AMD EPYC)."]}}